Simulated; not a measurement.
{"formula": "Pd12Pt3Al", "space_group": "P4/mmm", "property": "magnetic ground state among collinear orders", "method": {"name": "r²SCAN", "program": "dft", "known_error": "On metals with no moment on V to Ni or in an f shell in our tests, it told rightly whether a magnet has a net moment or is an antiferromagnet in 4 of 7, gave moments to 7 of 18 that have no magnetic order, and made weak magnets' moments several times too large. Its competing phases and elements may have used any of our builds. Put on one zero, their energies agreed within 0.13 meV per atom in nine of ten, but about one magnetic run in fifty ended in another state."}, "notes": ["The moments are spins alone, and a site's is that within a sphere whose radius is about 0.4 of its atom's shortest bond.", "A label such as Pd1 counts that element's sites, in the structure's order.", "The values with spin–orbit coupling rest on a further run, with no atom moved and the spins started along c. All the others leave it out."], "caution": "Some of these results are doubtful; see the notes after them.", "structure": {"cell": {"a": 3.903, "c": 15.61}, "sites": [["Pd", "1a", 0, 0, 0], ["Pd", "1b", 0, 0, 0.5], ["Pd", "2g", 0, 0, 0.2533], ["Pd", "4i", 0, 0.5, 0.1255], ["Pd", "4i", 0, 0.5, 0.3799], ["Pt", "1c", 0.5, 0.5, 0], ["Pt", "2h", 0.5, 0.5, 0.2504], ["Al", "1d", 0.5, 0.5, 0.5]], "relaxed_in": "r²SCAN", "starting_structure": "a calculated one from the Alexandria database"}, "values": {"magnetic_order": "ferromagnetic", "kind_of_order_is_decided_in_this_method": false, "net_moment_μB_per_formula_unit": 2.55, "magnetisation_T": 0.13, "site_moments_μB": {"Pd1": 0.29, "Pd2": 0.07, "Pd3": 0.14, "Pd4": 0.27, "Pd5": 0.08, "Pt1": 0.33, "Pt2": 0.16}, "spin_polarisation_at_fermi_level_percent": -21, "with_spin_orbit": {"sizes_of_spin_moments_μB": {"Pd": 0.0, "Pt": 0.0}, "net_spin_moment_μB_per_formula_unit": 0.0}, "without_it_on_the_same_k_points": {"sizes_of_spin_moments_μB": {"Pd": {"from": 0.06, "to": 0.27}, "Pt": {"from": 0.13, "to": 0.28}}, "net_spin_moment_μB_per_formula_unit": 2.22}, "list_of_orders": [{"order": "another order (0.3 μB on only 1/3 of the Pt)", "energy_meV_per_magnetic_atom": -0.3}, {"order": "parallel spins (0.3 μB on only 1/3 of the Pt)", "energy_meV_per_magnetic_atom": 0}, {"order": "no moments", "energy_meV_per_magnetic_atom": 1.2}]}, "ground_state": {"method": "r²SCAN", "program": "dft", "energy_above_hull_meV_per_atom": 18}, "notes_on_the_results": {"notes": ["By their coarse meshes of k-points, the list's energies can be several meV off.", "The polarisation is averaged over about 0.1 eV, and is negative since it favours the minority spin.", "The magnetic order is undecided, since the lowest states are too close to rank with confidence. One of them has opposed spins and no net moment, and the values are for another. DFT often gives a metal weak moments that the real one lacks, so this one's may not be real.", "This is the lowest state found from 27 collinear starts. The list's distances and energies, per magnetic atom, are from rougher runs with fewer k-points, on the structure relaxed from parallel spins. With the two compared states relaxed and with the full k-points, the best other state lies 0.2 meV per magnetic atom higher. The atoms that count as magnetic here are 5/12 of the Pd and all of the Pt.", "Its states at the Fermi level have no value with spin–orbit coupling, since the ground state and the further runs with it and without it don't all have the same net moment, which may or may not be the coupling's doing.", "The moments vanish in a run with spin–orbit coupling, so the magnetic order that is given may exist only without it."]}}